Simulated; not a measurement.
{"formula": "Ti2CuB2", "space_group": "Cmmm", "property": "electric field gradients and quadrupole couplings", "method": {"name": "r²SCAN", "program": "dft", "known_error": "In our tests on 74 crystals, 83 quadrupole couplings of various elements lay typically 10% from the measured ones, and within 25% four times in five, though small ones can be far off."}, "notes": ["The gradients are for atoms at rest. Vzz is the tensor's principal value of largest size. A coupling is the size of eQVzz/h, for the isotope's tabulated quadrupole moment Q (Stone, IAEA, INDC(NDS)-0833, 2021)."], "caution": "Some of these results are doubtful; see the notes after them.", "structure": {"cell": {"a": 3.008, "b": 10.8, "c": 3.312}, "sites": [["Ti", "4i", 0, 0.1399, 0], ["Cu", "2c", 0.5, 0, 0.5], ["B", "4j", 0, 0.2923, 0.5]], "relaxed_in": "r²SCAN", "starting_structure": "a calculated one from the Open Quantum Materials Database"}, "values": {"sites": {"Ti": {"Vzz_1e21_V_per_m2": -1.02, "asymmetry": 0.77, "isotope": "49Ti", "quadrupole_coupling_size_MHz": 6.12, "highest_NQR_line_MHz": 1.23}, "Cu": {"Vzz_1e21_V_per_m2": 3.13, "asymmetry": 0.73, "Vzz_axis": "along a", "isotope": "63Cu", "quadrupole_coupling_size_MHz": 16.6, "highest_NQR_line_MHz": 9.04}, "B": {"Vzz_1e21_V_per_m2": 0.37, "asymmetry": 0.35, "isotope": "11B", "quadrupole_coupling_size_MHz": 0.363, "highest_NQR_line_MHz": 0.185}}}, "ground_state": {"method": "r²SCAN", "program": "dft", "energy_above_hull_meV_per_atom": 25, "magnetic_order": "none"}, "notes_on_the_results": {"notes": ["By Löwdin's projections, Cu's d orbitals hold 9.60 electrons, and dxy + dx²−y² − (dxz + dyz)/2 − dz² is −0.02, with z along the axis of Vzz. These counts move charge from anions to cations, so they compare only between sites with like neighbours, and to about 0.03 electron. A positive imbalance makes Vzz more positive, but uneven p orbitals, which aren't counted, often outweigh it.", "At Ti and B, a coarser mesh of k-points may change the gradient by up to a quarter, or by 0.04 × 10²¹ V/m² where it is small."]}, "run_times": {"this_property": ["r²SCAN single point with electric field gradients (5 atoms, 7,290 k-points): 13 s on 16 vCPUs (AMD EPYC).", "r²SCAN single point with electric field gradients (5 atoms, 3,528 k-points): 18 s on 4 vCPUs (AMD EPYC).", "r²SCAN single point (5 atoms, 1,728 k-points): 15 s on 4 vCPUs (AMD EPYC).", "Together these used 5.7 vCPU-minutes."]}}